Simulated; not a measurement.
{"formula": "La3Ag3Zn", "space_group": "C2/m", "property": "magnetic ground state among collinear orders", "method": {"name": "r²SCAN", "program": "dft", "known_error": "On metals with no moment on V to Ni or in an f shell in our tests, it told rightly whether a magnet has a net moment or is an antiferromagnet in 4 of 7, gave moments to 7 of 18 that have no magnetic order, and made weak magnets' moments several times too large. Its competing phases and elements may have used any of our builds. Put on one zero, their energies agreed within 0.13 meV per atom in nine of ten, but about one magnetic run in fifty ended in another state."}, "notes": ["The moments are spins alone, and a site's is that within a sphere whose radius is about 0.4 of its atom's shortest bond.", "A label such as La2 counts that element's sites, in the structure's order.", "The polarisation is averaged over about 0.1 eV."], "caution": "Some of these results are doubtful; see the notes after them.", "structure": {"cell": {"a": 10.982, "b": 4.52, "c": 15.818, "beta": 108.08}, "sites": [["La", "4i", 0.0448, 0, 0.3942], ["La", "4i", 0.1045, 0, 0.9199], ["La", "4i", 0.2521, 0, 0.2368], ["Ag", "4i", 0.3625, 0, 0.4562], ["Ag", "4i", 0.3917, 0, 0.9216], ["Ag", "4i", 0.4573, 0, 0.7607], ["Zn", "4i", 0.2519, 0, 0.6064]], "relaxed_in": "r²SCAN", "starting_structure": "a calculated one from the Alexandria database"}, "values": {"magnetic_order": "ferromagnetic", "kind_of_order_is_decided_in_this_method": false, "net_moment_μB_per_formula_unit": 0.55, "magnetisation_T": 0.035, "site_moments_μB": {"La2": 0.09, "La3": 0.07}, "spin_polarisation_at_fermi_level_percent": 2, "list_of_orders": [{"order": "parallel spins", "energy_meV_per_magnetic_atom": 0}, {"order": "no moments", "energy_meV_per_magnetic_atom": 5.6}]}, "ground_state": {"method": "r²SCAN", "program": "dft", "energy_above_hull_meV_per_atom": 26}, "notes_on_the_results": {"notes": ["By their coarse meshes of k-points, the list's energies can be several meV off.", "The magnetic order is undecided, since a rougher run with opposed spins, which are slight within the atomic spheres, ended near or below parallel spins and wasn't followed up. The values are for the lowest of the other states. DFT often gives a metal weak moments that the real one lacks, so this one's may not be real.", "No state is clearly lower than this one, of those found from seven collinear starts. The list's distances and energies, per magnetic atom, are from rougher runs with fewer k-points, on the structure relaxed from parallel spins. With the two compared states relaxed and with the full k-points, the best other state lies 4.4 meV per magnetic atom higher. Most of the moment lies outside the spheres of the atoms that count as magnetic, so these energies aren't couplings between those atoms' spins. One rougher run, whose opposed spins are slight within the atomic spheres, ended level with parallel spins, and isn't counted among the other states. So parallel spins may lead by less or not at all. The atoms that count as magnetic here are 2/3 of the La."]}}